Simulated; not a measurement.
{"material": "amorphous B₀.₆Tm₀.₄O₁.₅ on 4H-SiC", "family": "amorphous insulators on GaN and silicon carbide", "design": {"channel": "4H-SiC", "host": "B", "guest": "Tm", "share": 0.4, "nitrogen": 0}, "what": "one cell of amorphous B₀.₆Tm₀.₄O₁.₅", "formula": "Tm19B29O72", "method": "Quenched from the melt with the learned potential PET-MAD, which also gave the vibrations, and relaxed with its cell in r²SCAN (our DFT code). The gap with vibrations is from one snapshot, so its difference from the gap at rest is noisy. A gap is at Γ. It passes over one filled level for every 20 anions, and up to as many empty ones that are spread over fewer than ten atoms. The optical permittivity is from r²SCAN in VASP.", "check_against_measurements": {"summary": "Barriers for holes were compared with 18 photoemission values from three groups, mostly of simple oxides on GaN. A change of insulator within one group's values was 0.63 eV off, against 1.03 eV for predicting no change, but among the metal oxides alone it was hardly better than predicting no change. Barriers for electrons failed the same check (1.6 eV off, no better than no change), and oxynitrides, the interface's own dipole and the other properties are unchecked.", "properties": {"barrier for holes": {"bar": "missed, with an error in a change of 0.63 eV, where 0.5 was allowed and predicting no change gives 1.03", "least_change_taken_as_resolved": "0.65 eV"}}, "failed": {"barrier for electrons": "an error in a change of 1.63 eV, against a bar of 0.50 and 1.60 for predicting no change"}}, "known_limit": "Against 12 measured cases on GaN and SiC, ten of this method's conduction edges were within about 0.8 eV, as often high as low. MgO's was about 3 eV too low, and that of an oxide of Al and Ti 1.5 eV too high. So a change in the barrier for electrons between insulators was no better than predicting none. Where our DFT code holds a lanthanide's 4f shell in the core, it uses pslibrary's PAW files with an added f projector. That projector was set by agreement with VASP, so a repeat in VASP isn't wholly independent.", "caveats": ["The learned potential treated Tm as Lu. DFT has Tm with its 4f shell in the core, so the edges leave out any 4f levels.", "By our own rule, a cell is partly crystallised if its cations' strongest Bragg peak is over half a perfect crystal's. Glassy ones have 0.15 to 0.4 of it, and some lie between.", "The hybrid's gaps of these glasses can miss those of real films by about 2 eV either way. Silica's is 9.9 eV against a measured 8.9 (Afanas'ev and Stesmans, 2000), and MgO's barriers on GaN are 2.3 eV for holes and 0.1 for electrons, against a measured 1.2 and 2.8 (Supardan and colleagues, 2019)."], "quench_ps": 14.4, "partly_crystallised": false, "density_g_cm3": 5.153, "optical_permittivity_zz": 2.74, "gap_ev": {"r2scan": 5.228, "hse06": 6.382, "dielectric_dependent_pbe0": 8.269, "dielectric_dependent_pbe0_with_vibrations": 7.99}, "cations": {"B": {"anions_around": 3.034, "median_bond_angstrom": 1.375}, "Tm": {"anions_around": 6.895, "median_bond_angstrom": 2.267}}, "largest_force_left_ev_angstrom": 0.018, "structure_from_learned_potential": {"lattice_angstrom": [[11.502, 0.0, 0.0], [0.0, 11.502, 0.0], [0.0, 0.0, 11.502]], "sites_fractional": [["O", 0.7196, 0.4424, 0.2338], ["O", 0.8315, 0.9111, 0.7309], ["O", 0.168, 0.8052, 0.5205], ["O", 0.4138, 0.1676, 0.4543], ["B", 0.6592, 0.5248, 0.3068], ["O", 0.5388, 0.1154, 0.7939], ["B", 0.1038, 0.3206, 0.6161], ["O", 0.852, 0.2823, 0.471], ["B", 0.4937, 0.2533, 0.4416], ["O", 0.2045, 0.9375, 0.8885], ["O", 0.0644, 0.2086, 0.6005], ["O", 0.5561, 0.747, 0.0244], ["Tm", 0.6937, 0.361, 0.5347], ["O", 0.2128, 0.346, 0.5733], ["B", 0.5334, 0.836, 0.4632], ["O", 0.638, 0.2236, 0.061], ["B", 0.5229, 0.5339, 0.7904], ["B", 0.5335, 0.28, 0.0627], ["B", 0.702, 0.7493, 0.5367], ["B", 0.0672, 0.7521, 0.4811], ["Tm", 0.4996, 0.5611, 0.0932], ["O", 0.2883, 0.3612, 0.3199], ["Tm", 0.8751, 0.6277, 0.4193], ["B", 0.0878, 0.4649, 0.7651], ["O", 0.6035, 0.6127, 0.7473], ["B", 0.4235, 0.1413, 0.7922], ["Tm", 0.8148, 0.2413, 0.1447], ["O", 0.5057, 0.3709, 0.1348], ["B", 0.9465, 0.6669, 0.1355], ["O", 0.3164, 0.4687, 0.015], ["O", 0.2013, 0.2037, 0.0089], ["B", 0.9309, 0.1247, 0.9711], ["O", 0.3401, 0.5452, 0.233], ["O", 0.7047, 0.527, 0.4189], ["O", 0.8503, 0.4142, 0.087], ["O", 0.3016, 0.1177, 0.2265], ["Tm", 0.2445, 0.1527, 0.5488], ["B", 0.7582, 0.4807, 0.1237], ["O", 0.1915, 0.4389, 0.8178], ["O", 0.5968, 0.2347, 0.3799], ["O", 0.3701, 0.2267, 0.7338], ["O", 0.7069, 0.5687, 0.0648], ["Tm", 0.945, 0.6992, 0.7326], ["B", 0.9087, 0.344, 0.3885], ["O", 0.709, 0.9159, 0.9097], ["O", 0.5435, 0.0875, 0.2376], ["O", 0.896, 0.6203, 0.2345], ["O", 0.1187, 0.3646, 0.0975], ["O", 0.4949, 0.3588, 0.4943], ["O", 0.989, 0.2173, 0.0328], ["O", 0.92, 0.9839, 0.3241], ["B", 0.6187, 0.1321, 0.7026], ["Tm", 0.3681, 0.3768, 0.8601], ["O", 0.822, 0.7552, 0.8616], ["O", 0.705, 0.8949, 0.155], ["O", 0.7415, 0.4816, 0.662], ["O", 0.0016, 0.5891, 0.0667], ["O", 0.0407, 0.4018, 0.6761], ["O", 0.2085, 0.0442, 0.7092], ["Tm", 0.638, 0.0269, 0.0433], ["Tm", 0.7438, 0.9388, 0.3235], ["B", 0.2675, 0.4704, 0.2956], ["Tm", 0.039, 0.8851, 0.2258], ["O", 0.1926, 0.672, 0.1414], ["Tm", 0.74, 0.7543, 0.0364], ["O", 0.5179, 0.4964, 0.9012], ["B", 0.1019, 0.259, 0.0424], ["O", 0.4566, 0.9341, 0.0544], ["O", 0.1504, 0.1503, 0.3717], ["O", 0.6408, 0.231, 0.6505], ["O", 0.4367, 0.4898, 0.7171], ["O", 0.8639, 0.0523, 0.5902], ["O", 0.4288, 0.8098, 0.4114], ["O", 0.0015, 0.6842, 0.5553], ["Tm", 0.9992, 0.4571, 0.2109], ["O", 0.8301, 0.0961, 0.0275], ["B", 0.4642, 0.8156, 0.0482], ["B", 0.7848, 0.0017, 0.6597], ["B", 0.6963, 0.5856, 0.6796], ["Tm", 0.1566, 0.5626, 0.9688], ["O", 0.1644, 0.5377, 0.3029], ["O", 0.9727, 0.0851, 0.8717], ["O", 0.738, 0.1296, 0.2802], ["B", 0.6225, 0.1519, 0.2958], ["Tm", 0.2792, 0.0339, 0.0512], ["O", 0.2812, 0.9754, 0.4803], ["B", 0.2572, 0.7688, 0.1067], ["O", 0.9452, 0.4555, 0.3978], ["B", 0.3542, 0.7119, 0.4068], ["O", 0.2139, 0.8748, 0.1253], ["O", 0.9303, 0.7827, 0.1119], ["O", 0.3606, 0.6202, 0.4758], ["B", 0.782, 0.8648, 0.8353], ["Tm", 0.9674, 0.1219, 0.4357], ["O", 0.6721, 0.0264, 0.6759], ["B", 0.1785, 0.9234, 0.5086], ["O", 0.7572, 0.6812, 0.6227], ["O", 0.0284, 0.558, 0.8096], ["Tm", 0.3174, 0.3211, 0.132], ["O", 0.1125, 0.0576, 0.187], ["O", 0.5776, 0.9394, 0.4265], ["Tm", 0.0167, 0.0232, 0.7089], ["O", 0.4376, 0.2403, 0.9975], ["B", 0.1456, 0.8312, 0.8572], ["O", 0.7682, 0.788, 0.4473], ["O", 0.0831, 0.9919, 0.5276], ["O", 0.5848, 0.7644, 0.5425], ["B", 0.2413, 0.6303, 0.2488], ["O", 0.9423, 0.2832, 0.2881], ["B", 0.1829, 0.1118, 0.265], ["B", 0.2553, 0.0154, 0.81], ["O", 0.3687, 0.7424, 0.073], ["O", 0.3548, 0.0604, 0.8575], ["O", 0.0281, 0.7632, 0.3707], ["Tm", 0.3589, 0.4615, 0.5541], ["O", 0.2763, 0.7259, 0.317], ["O", 0.1779, 0.735, 0.9114], ["O", 0.5777, 0.5927, 0.2625], ["O", 0.0614, 0.8417, 0.7733], ["Tm", 0.4135, 0.0093, 0.3498]]}, "structure_after_r2scan": {"lattice_angstrom": [[11.592, -0.054, -0.092], [-0.054, 11.276, 0.469], [-0.092, 0.469, 11.545]], "sites_fractional": [["O", 0.7154, 0.4491, 0.2479], ["O", 0.838, 0.9061, 0.7222], ["O", 0.1652, 0.8052, 0.5196], ["O", 0.4136, 0.1628, 0.4558], ["B", 0.6579, 0.5332, 0.3138], ["O", 0.5459, 0.1019, 0.8022], ["B", 0.1039, 0.3172, 0.6183], ["O", 0.8397, 0.2801, 0.4667], ["B", 0.4957, 0.2493, 0.4516], ["O", 0.2032, 0.9568, 0.8778], ["O", 0.0522, 0.218, 0.5764], ["O", 0.5548, 0.7546, 0.015], ["Tm", 0.6924, 0.3619, 0.5366], ["O", 0.2151, 0.3402, 0.5836], ["B", 0.5288, 0.8103, 0.4694], ["O", 0.6362, 0.2198, 0.07], ["B", 0.5418, 0.538, 0.8172], ["B", 0.5298, 0.2684, 0.0835], ["B", 0.709, 0.7349, 0.5348], ["B", 0.0687, 0.7488, 0.4795], ["Tm", 0.4989, 0.563, 0.0996], ["O", 0.2536, 0.326, 0.3435], ["Tm", 0.8826, 0.631, 0.4106], ["B", 0.102, 0.4628, 0.7664], ["O", 0.6307, 0.6123, 0.7771], ["B", 0.4384, 0.1577, 0.7925], ["Tm", 0.8162, 0.2327, 0.1371], ["O", 0.5035, 0.3582, 0.1515], ["B", 0.9504, 0.6782, 0.1195], ["O", 0.3231, 0.478, 0.0266], ["O", 0.2056, 0.228, 0.0019], ["B", 0.9311, 0.1472, 0.9476], ["O", 0.3296, 0.5066, 0.2526], ["O", 0.709, 0.5375, 0.4226], ["O", 0.8376, 0.4174, 0.0968], ["O", 0.2922, 0.1129, 0.2238], ["Tm", 0.221, 0.173, 0.491], ["B", 0.7489, 0.4837, 0.1349], ["O", 0.2119, 0.4501, 0.8117], ["O", 0.6017, 0.2358, 0.3976], ["O", 0.4138, 0.2652, 0.7449], ["O", 0.6981, 0.5752, 0.0725], ["Tm", 0.953, 0.7057, 0.7312], ["B", 0.8995, 0.3436, 0.3855], ["O", 0.7212, 0.9143, 0.8955], ["O", 0.5493, 0.0902, 0.2648], ["O", 0.8988, 0.6321, 0.2217], ["O", 0.1154, 0.3742, 0.0958], ["O", 0.4943, 0.3527, 0.5038], ["O", 0.9907, 0.2331, 0.0152], ["O", 0.9058, 0.9777, 0.2985], ["B", 0.6258, 0.1188, 0.7077], ["Tm", 0.3765, 0.3828, 0.8854], ["O", 0.8322, 0.7479, 0.8653], ["O", 0.698, 0.9101, 0.134], ["O", 0.7285, 0.4727, 0.6694], ["O", 0.0041, 0.5998, 0.0572], ["O", 0.0506, 0.388, 0.6921], ["O", 0.2087, 0.073, 0.6912], ["Tm", 0.6371, 0.0365, 0.9993], ["Tm", 0.7246, 0.9372, 0.3069], ["B", 0.2466, 0.4423, 0.3192], ["Tm", 0.0343, 0.8885, 0.2123], ["O", 0.2021, 0.6608, 0.147], ["Tm", 0.7397, 0.761, 0.034], ["O", 0.5313, 0.4905, 0.9282], ["B", 0.1031, 0.2743, 0.033], ["O", 0.4576, 0.9424, 0.0409], ["O", 0.1187, 0.133, 0.3365], ["O", 0.6559, 0.2231, 0.6623], ["O", 0.4532, 0.5083, 0.7443], ["O", 0.8508, 0.0523, 0.5736], ["O", 0.4157, 0.7928, 0.4355], ["O", 0.0006, 0.6782, 0.5539], ["Tm", 0.994, 0.4603, 0.2061], ["O", 0.8259, 0.1178, 0.9966], ["B", 0.4663, 0.8213, 0.0455], ["B", 0.7804, 0.9952, 0.6496], ["B", 0.7045, 0.5809, 0.6946], ["Tm", 0.1625, 0.5669, 0.9681], ["O", 0.1548, 0.5225, 0.3147], ["O", 0.9744, 0.1096, 0.8518], ["O", 0.7433, 0.1354, 0.2981], ["B", 0.6282, 0.1564, 0.3171], ["Tm", 0.2848, 0.0447, 0.0397], ["O", 0.2667, 0.9849, 0.471], ["B", 0.2663, 0.7656, 0.1205], ["O", 0.9413, 0.4552, 0.3911], ["B", 0.3491, 0.6877, 0.4234], ["O", 0.2232, 0.8733, 0.1302], ["O", 0.9353, 0.7971, 0.0892], ["O", 0.3503, 0.5922, 0.4972], ["B", 0.7928, 0.858, 0.8289], ["Tm", 0.9392, 0.1136, 0.4131], ["O", 0.6678, 0.012, 0.6739], ["B", 0.1678, 0.9273, 0.5038], ["O", 0.7686, 0.6773, 0.6304], ["O", 0.0397, 0.5538, 0.8071], ["Tm", 0.3148, 0.3219, 0.1519], ["O", 0.1116, 0.0576, 0.1503], ["O", 0.5719, 0.9164, 0.425], ["Tm", 0.0155, 0.043, 0.6936], ["O", 0.4326, 0.226, 0.0231], ["B", 0.1494, 0.8461, 0.8502], ["O", 0.7695, 0.7846, 0.4433], ["O", 0.0701, 0.9914, 0.5192], ["O", 0.5908, 0.7321, 0.5406], ["B", 0.2421, 0.6085, 0.2584], ["O", 0.934, 0.284, 0.2875], ["B", 0.1702, 0.1028, 0.2395], ["B", 0.2527, 0.0407, 0.7947], ["O", 0.3779, 0.743, 0.089], ["O", 0.3511, 0.085, 0.8465], ["O", 0.0342, 0.762, 0.3658], ["Tm", 0.3723, 0.4375, 0.6017], ["O", 0.2848, 0.7004, 0.3226], ["O", 0.185, 0.746, 0.9071], ["O", 0.5717, 0.5991, 0.2678], ["O", 0.0654, 0.8559, 0.7652], ["Tm", 0.4109, 0.0019, 0.3583]]}, "run_times": ["r²SCAN and HSE06 on the channel's crystal in our DFT code (8 atoms): 8 s on 16 vCPUs (Intel Xeon).", "melt, quench and vibrations of the glass with PET-MAD, 6 runs (120 atoms): 2,386 to 2,698 s each on 4 vCPUs (AMD EPYC).", "r²SCAN relaxation of the glass in our DFT code, 6 runs (120 atoms): 343 to 476 s each on 16 vCPUs (AMD EPYC, Intel Xeon).", "levels of the glass in our DFT code, once with HSE06 and twice with dielectric-dependent PBE0, 6 runs (120 atoms): 217 to 1,059 s each on 16 vCPUs (AMD EPYC, Intel Xeon).", "melt and quench of the insulator on the channel with PET-MAD, 10 runs (285 atoms): 696 to 2,071 s each on 16 vCPUs (AMD EPYC, Intel Xeon).", "r²SCAN relaxation of the stack in our DFT code, 10 runs (381 atoms): 210 to 502 s each on 16 vCPUs (AMD EPYC, Intel Xeon)."]}